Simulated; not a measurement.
{"film": "amorphous InGaZnO₄", "defect": "an oxygen vacancy", "method": "Plane-wave PAW DFT in VASP 6.6.1, with the potentials In_d, Ga_d_GW, Zn, O and H, at 450 eV, in a periodic amorphous cell of about 72 metal atoms, made self-consistent at the one k-point (¼, ¼, ¼). Each run begins with a rough one in PBEsol, which in a charged cell gives a BRMIX warning, as it starts from neutral atoms. Every run is a single point at a structure that r²SCAN relaxed in our DFT code, in a cell that a learned potential had quenched. A defect's structure is a minimum from a search about one site. It needn't be the lowest there, nor its charge the stable one. The cell has one defect for about 100 O, and a uniform background cancels any charge. Its O are matched to the perfect film's by the least movement, which also names any vacant site, and a distance from the defect is from the nearest of that site and its H. r²SCAN and LAK are meta-GGAs, and HSE06 is a screened hybrid. A quadrupole coupling, as NMR sees it, is C_Q = eQV_zz/h, where V_zz is the largest principal value in size of the electric field gradient at the nucleus, with the atoms at rest and no spin. η is that tensor's asymmetry, from 0 to 1, and near 1 the sign of C_Q means little. Q is 2.85783 for ²H, −25.58 for ¹⁷O, 772 for ¹¹⁵In, 107 for ⁷¹Ga and 122 for ⁶⁷Zn, in mb (Pyykkö, Mol. Phys. 116, 1328, 2018), the last good to 8%. The cores are frozen, so their polarisation is left out. The atoms described are any H, any hydroxyl's O, the nearest metal to any H on metal and, where electrons are trapped, the nearby metal or pair of metals whose spheres gain most s electrons in r²SCAN. Beside an H, those must also match the metals that hold the electrons in our DFT code. If that leaves no O or no metal, the most changed one is added, which is that within 4 Å whose 1s level the defect moves most, up or down. In, Ga and Zn count as bonded to O within 2.65, 2.35 and 2.5 Å, and to H within 2.45, 2.2 and 2.25, and H to O within 1.3.", "film's_making": "The film is modelled by 8 cubic, periodic and stoichiometric cells of 168 atoms, with no surface and no hydrogen of their own. A learned potential cooled each from a melt, at 10 K/ps from 1,900 to 700 K, at no pressure. r²SCAN relaxed the cells to zero pressure, though a cube keeps a shear stress of about 1 GPa, and aged them: it put a vacancy (neutral, and +2) or a proton at each O, or a hydride beside each metal atom, relaxed, undid that and relaxed again, and kept any form that was over 0.04 eV lower with no O–O or metal–metal bond. A wider search can still find lower ones. A sputtered or ALD film isn't made so, and its structure may differ.", "known_errors": "Against PySCF's r²SCAN with all electrons in 11 small molecules, the gradients at In, Ga and Zn were on average 10 to 12% too small with the usual potentials, and 2 to 4% with semicore ones, which free the next s and p shells. With either they were about 4% too small at O, and 3% too large at H. In four cells of amorphous InGaZnO₄, semicore potentials raised In's by 10%, Ga's by 9% and Zn's by 4%. No value here is corrected for that. In five defects' cells with the usual potentials, a cutoff of 600 eV or four k-points moved an element's in r²SCAN by under 1% on average. No larger cell was tried, and no second code has repeated a film.", "lab_check": "Against seven measured couplings of Zn, Ga and O in crystalline oxides and hydroxides, r²SCAN's median miss was 20%, which misses our bar of 15%, LAK's 20% and HSE06's 18%. r²SCAN's were 20 to 26% too small at three Ga, 43% at the one Zn, and up to 17% too large at three O. With semicore potentials, which we tried afterwards, its median miss was 18%. We found none at In or H, or in a film.", "series": "Quadrupole couplings: oxygen vacancies in amorphous InGaZnO₄", "cell": {"name": "cell 4, site 106", "atoms_with_no_defect": "In24 Ga24 Zn24 O96", "side_Å": 12.96, "film's_density_g/cm³": 5.84}, "charge": "+2", "metals_about_the_vacant_site_in_the_perfect_film": "GaZn2", "atoms_within_4_Å_of_the_defect_or_described_below,_by_their_numbers_in_this_cell,_xyz_in_Å": "the vacant site: 0.00 0.00 0.00; Zn 60: 2.42 -0.40 -0.99; O 105: 1.74 1.18 -1.67; Zn 52: -1.85 -2.01 -0.35; Zn 71: -1.63 0.97 -2.13; Ga 36: -0.87 2.72 0.51; O 72: -2.62 -0.51 -1.23; O 140: -1.06 1.90 2.11; O 89: -1.36 2.54 -1.19; O 102: 1.59 -1.83 -2.03; O 128: -0.32 -0.04 -3.26; O 134: 0.59 -0.81 3.30; O 112: 0.91 3.33 0.34; O 101: -1.74 -2.70 1.35; Ga 43: 0.06 -1.89 -2.96; Ga 34: 2.16 2.73 -0.91; O 149: 2.02 1.73 2.47; O 142: 3.58 -0.63 0.62; O 103: -1.23 -2.86 -1.98; Ga 30: -0.70 -2.10 3.13; In 22: 0.39 1.22 3.69", "nuclei": [{"nucleus": "¹⁷O of atom 72", "is": "the most changed O within 4 Å", "neighbours_(and_how_many_O_each_metal_has)": "Ga at 1.87 Å (4 O), Zn at 1.90 Å (3 O), Zn at 1.99 Å (4 O), In at 2.36 Å (5 O)", "from_the_defect_Å": 2.94, "in_the_perfect_film": "Ga at 1.82 Å (4 O), Zn at 1.95 Å (4 O), Zn at 1.98 Å (4 O), In at 2.48 Å (5 O)", "moved_from_there_Å": 0.13, "in_the_perfect_film_in_r²SCAN": {"C_Q_MHz": -2.15, "η": 0.68}, "C_Q_MHz": {"r²SCAN": 2.23, "LAK": 2.2, "HSE06": 2.24}, "η": {"r²SCAN": 0.4, "LAK": 0.42, "HSE06": 0.44}}, {"nucleus": "⁶⁷Zn of atom 52", "is": "the most changed metal within 4 Å", "neighbours": "O at 1.84, 1.90 and 1.94 Å; nearest metal Ga at 2.76 Å", "from_the_defect_Å": 2.76, "in_the_perfect_film": "O at 1.94, 1.95, 1.96 and 2.06 Å; nearest metal Ga at 3.07 Å", "moved_from_there_Å": 0.8, "in_the_perfect_film_in_r²SCAN": {"C_Q_MHz": 19.1, "η": 0.53}, "C_Q_MHz": {"r²SCAN": 51.9, "LAK": 52.7, "HSE06": 52.6}, "η": {"r²SCAN": 0.5, "LAK": 0.48, "HSE06": 0.55}}], "other_atoms_within_4_Å": {"columns": "the atom (and its neighbours), its distance from the defect in Å, C_Q in MHz in the perfect film in r²SCAN, the same here in r²SCAN, LAK and HSE06, and η here in r²SCAN", "rows": ["Zn 60 (4 O) 2.64 -17.7 31.2 31.9 32.0 0.41", "O 105 (GaZn2, was GaZn3) 2.68 2.28 4.60 4.18 4.78 0.35", "Zn 71 (4 O) 2.85 -21.6 -23.0 -23.2 -24.0 0.32", "Ga 36 (4 O) 2.90 -14.7 -33.5 -33.6 -35.3 0.77", "O 140 (In2GaZn) 3.03 -2.86 -4.73 -4.54 -4.84 0.23", "O 89 (GaZn2) 3.12 5.15 5.96 5.57 6.12 0.38", "O 102 (Ga2Zn) 3.16 5.75 5.89 5.58 6.03 0.44", "O 128 (InGaZn2) 3.28 1.52 0.99 0.88 1.07 0.66", "O 134 (InGaZn) 3.45 4.71 4.48 4.09 4.68 0.40", "O 112 (InGa3, was Ga3) 3.47 3.57 2.26 2.11 2.34 0.72", "O 101 (Ga2Zn2) 3.49 2.30 3.28 3.00 3.43 0.42", "Ga 43 (4 O) 3.51 22.3 -22.3 -22.2 -23.2 0.94", "Ga 34 (4 O) 3.60 17.2 19.7 19.7 20.7 0.98", "O 149 (In2Ga) 3.63 5.46 5.47 4.98 5.77 0.38", "O 142 (InGaZn2) 3.69 3.36 3.69 3.39 3.84 0.53", "O 103 (GaZn3, was GaZn2) 3.69 3.31 3.40 3.17 3.50 0.80", "Ga 30 (5 O) 3.83 15.3 19.2 19.4 19.8 0.64", "In 22 (5 O) 3.91 250 -251 -249 -267 0.95"]}, "run_times": ["r²SCAN ground state, with core levels and field gradients, in VASP, 2 runs (167 to 168 atoms): 695 to 1,881 s each on 16 vCPUs (AMD EPYC, Intel Xeon).", "LAK ground state, with core levels and field gradients, in VASP (167 atoms): 1,277 s on 16 vCPUs (AMD EPYC).", "HSE06 ground state, with core levels and field gradients, in VASP (167 atoms): 4,403 s on 16 vCPUs (AMD EPYC)."]}